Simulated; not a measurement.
{"formula": "Ca3Mg2Ga", "space_group": "Cmmm", "property": "electric field gradients and quadrupole couplings", "method": {"name": "r²SCAN", "program": "dft", "known_error": "In our tests on 74 crystals, 83 quadrupole couplings of various elements lay typically 10% from the measured ones, and within 25% four times in five, though small ones can be far off."}, "notes": ["The gradients are for atoms at rest. Vzz is the tensor's principal value of largest size. A coupling is the size of eQVzz/h, for the isotope's tabulated quadrupole moment Q (Stone, IAEA, INDC(NDS)-0833, 2021). A site's number counts its element's sites in the structure's order."], "caution": "Some of these results are doubtful; see the notes after them.", "values": {"sites": {"Ca1": {"Vzz_1e21_V_per_m2": 0.5, "asymmetry": 0.22, "isotope": "43Ca", "quadrupole_coupling_size_MHz": 0.493, "highest_NQR_line_MHz": 0.105}, "Ca2": {"Vzz_1e21_V_per_m2": 0.34, "asymmetry": 0.86, "isotope": "43Ca", "quadrupole_coupling_size_MHz": 0.339, "highest_NQR_line_MHz": 0.067}, "Mg1": {"Vzz_1e21_V_per_m2": -0.36, "asymmetry": 0.08, "isotope": "25Mg", "quadrupole_coupling_size_MHz": 1.73, "highest_NQR_line_MHz": 0.519}, "Mg2": {"Vzz_1e21_V_per_m2": 0.15, "asymmetry": 0.85, "isotope": "25Mg", "quadrupole_coupling_size_MHz": 0.73, "highest_NQR_line_MHz": 0.198}, "Mg3": {"Vzz_1e21_V_per_m2": 0.4, "asymmetry": 0.43, "isotope": "25Mg", "quadrupole_coupling_size_MHz": 1.93, "highest_NQR_line_MHz": 0.56}, "Ga": {"Vzz_1e21_V_per_m2": 0.87, "asymmetry": 0.82, "Vzz_axis": "along b", "isotope": "69Ga", "quadrupole_coupling_size_MHz": 3.58, "highest_NQR_line_MHz": 1.98}}}, "structure": {"cell": {"a": 5.363, "b": 16.226, "c": 7.861}, "sites": [["Ca", "4k", 0, 0, 0.2624], ["Ca", "8n", 0, 0.3267, 0.2751], ["Mg", "2b", 0.5, 0, 0], ["Mg", "2c", 0.5, 0, 0.5], ["Mg", "4i", 0, 0.1656, 0], ["Ga", "4j", 0, 0.1552, 0.5]], "relaxed_in": "r²SCAN", "starting_structure": "a calculated one from the Alexandria database"}, "ground_state": {"method": "r²SCAN", "program": "dft", "energy_above_hull_meV_per_atom": 49, "magnetic_order": "none"}, "notes_on_the_results": {"notes": ["At Ga, a coarser mesh of k-points changes the gradient by 9%.", "By Löwdin's projections, Ga's p orbital along the axis of Vzz holds 0.92 electrons, and the two across it 0.99 each on average. These counts move charge from anions to cations, so they compare only between sites with like neighbours, and to about 0.03 electron. In our tests an imbalance of under 0.2 electron followed the gradient poorly.", "At Ca1, Ca2, Mg1, Mg2 and Mg3, a coarser mesh of k-points may change the gradient by up to a quarter, or by 0.04 × 10²¹ V/m² where it is small.", "Where the asymmetry is near 1, Vzz's sign and axis say little."]}, "run_times": {"this_property": ["r²SCAN single point with electric field gradients, 2 runs (12 atoms): 9 s (270 k-points) and 16 s (540 k-points) on 16 vCPUs (AMD EPYC).", "r²SCAN single point (12 atoms, 270 k-points): 14 s on 16 vCPUs (AMD EPYC).", "Together these used 10 vCPU-minutes."]}}